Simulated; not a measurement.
{"material": "amorphous SiO₂/largely crystalline HfO₂ with an oxide layer of 75% Pb and 25% Sc", "family": "dipole layers between amorphous silica and largely crystalline hafnia", "design": {"dopant": "Sc", "codopant": "Pb", "share": 75}, "added_cations_1e14_per_cm2": {"Pb": 5.44, "Sc": 1.81}, "method": "Learned potentials made this structure. NEP89 quenched the two films, and PET-MAD relaxed them, and then, with every mass set to 25 u, melted the middle of the stack at 5000 K, held it at 3200 K for 4.5 ps, cooled it to 1400 K in 9 ps and then to 100 K, and relaxed it. r²SCAN at 500 eV (PAW, Γ point, dipole correction) then relaxed it for up to 12 steps, towards 0.12 eV/Å. Atoms tagged 0 stayed where the potentials put them, and those tagged 2 moved as one body. The undoped stacks' and crystalline oxides' values were calculated beforehand in the DFT code, with the same PAW files. A threshold shift is the vacuum step of a blank, which is the same stack with a layer of HfO₂, less this stack's.", "check_against_measurements": "This method missed its check: for six elements, differences between mean shifts were 0.32 V off, where 0.25 was allowed and predicting no change gives 0.44. That supports a large change's direction, and not its size. The other quantities are unchecked. No measured shift was compared for Pb. Measured with Sc alone, in other stacks: −0.05 V for a whole film of its oxide, with fixed charge taken out (Adachi et al., ECS Transactions 11(4), 157, 2007).", "limits": "There is no silicon channel, gate metal or fixed charge, and the layer was put at the interface by hand. The potentials have no explicit long-range electrostatics. PET-MAD's energies favour large dipoles more than r²SCAN's do, so it probably exaggerates differences between layers. The slab's free faces can set its gap. The melt's height is fixed by an assumed volume for each oxide, which the added thickness mostly repeats.", "note": "This is one small glass. Its step scatters from glass to glass by 0.6 to 1.2 V, depending on the layer, so only the mean of many is a prediction. A state's shares are as the DFT code divides it among the atoms, and another division would give other shares.", "zero_of_the_shifts": "The blank only adds HfO₂ to HfO₂, which should shift nothing, yet its vacuum step lies 0.26 ± 0.05 V from that of the stack with no layer, for an unknown cause. So the zero of these shifts is unsure by about that much, and those from the blank were mostly more negative than the measured ones.", "threshold_shift_of_all_cells_V": {"mean": -0.781, "standard_error": 0.069, "cells": 127, "mean_from_the_stack_with_no_layer": -0.507}, "r2SCAN": {"vacuum_step_hafnia_less_silica_eV": -0.379, "slab_gap_eV": 3.173, "highest_filled_state_shares": {"Si": 0.0, "O": 0.78, "Hf": 0.04, "Sc": 0.0, "Pb": 0.18}, "lowest_empty_state_shares": {"Si": 0.02, "O": 0.39, "Hf": 0.05, "Sc": 0.02, "Pb": 0.53}, "threshold_shift_V": -0.869, "largest_force_left_eV_per_angstrom": 0.094, "dopants": {"Pb": {"effective_coordination_number": 3.67, "oxygen_bond_angstrom": 2.351, "share_of_its_oxygens_on_Si": 0.43, "share_of_its_oxygens_on_Hf": 0.67}, "Sc": {"effective_coordination_number": 4.99, "oxygen_bond_angstrom": 2.073, "share_of_its_oxygens_on_Si": 0.56, "share_of_its_oxygens_on_Hf": 0.56}}, "Si_O_Si_bridges": 40, "oxygens_on_one_Si": 16, "O_O_bonds": 0}, "structure_from_the_learned_potentials": {"cell_angstrom": [10.5, 10.5, 29.0], "elements": "Si O O O O O O Si O Si O O Si O Si Si O O O O O O O Si O Si Si Si O Si O O Si O Si O O O Si Si O O O O O O Si Si O O O O O O Si Si O O O O O Si Si O O O O Si O Si O Si Hf O O Hf O O Hf Hf Hf O O Hf O O Hf O O O O O O Hf Hf O O Hf O O O O O O O O Hf O O Hf O O Hf Hf O O Hf O O O O O O Hf O Hf O O O Hf O O O Hf Hf Hf Hf O O O O O Hf Hf O O O O O Sc Pb O Pb Pb Pb O O Pb O Pb Sc", "tags": "11101010101011101001100101010110001111101001011000011100110100110100000121111222111222112121221211121112111222122122121122212111121221212121222211111111111111111", "positions_angstrom": [[7.486, 4.007, 11.821], [3.137, 9.272, 11.163], [2.756, 2.312, 13.895], [4.388, 4.452, 5.951], [1.728, 7.009, 11.314], [7.135, 4.186, 5.884], [0.784, 0.736, 11.123], [8.097, 5.47, 6.26], [6.801, 2.528, 11.963], [2.338, 1.19, 5.696], [6.338, 1.341, 9.683], [5.652, 2.505, 7.329], [5.531, 7.463, 9.528], [6.842, 6.52, 9.787], [2.785, 0.94, 14.742], [0.326, 8.301, 8.321], [7.694, 7.991, 12.512], [5.387, 7.601, 7.929], [7.51, 8.94, 6.862], [7.21, 10.493, 11.784], [1.542, 4.686, 14.215], [2.685, 3.723, 7.664], [7.8, 0.941, 7.453], [1.47, 2.102, 10.668], [9.202, 10.196, 5.307], [6.219, 1.216, 11.3], [0.176, 9.542, 5.638], [1.458, 3.185, 13.524], [9.549, 5.746, 5.559], [3.964, 9.99, 12.301], [10.089, 6.529, 13.564], [5.148, 8.707, 5.667], [6.307, 1.23, 8.1], [0.181, 9.492, 7.253], [2.626, 7.916, 10.374], [6.401, 5.017, 12.457], [9.728, 8.468, 9.48], [4.033, 7.119, 10.015], [7.321, 5.186, 9.008], [5.132, 10.328, 5.923], [8.886, 4.084, 12.604], [1.743, 5.409, 5.723], [5.978, 4.854, 8.165], [1.416, 3.209, 11.888], [0.517, 6.892, 7.53], [2.975, 1.963, 9.844], [2.755, 5.343, 15.196], [0.481, 6.482, 5.956], [0.49, 7.967, 5.171], [2.345, 2.781, 5.238], [3.814, 0.568, 5.378], [6.028, 8.766, 10.383], [1.816, 8.44, 9.05], [0.136, 2.677, 14.33], [2.765, 4.144, 6.093], [6.256, 7.944, 6.598], [7.758, 4.177, 10.189], [5.237, 9.028, 12.848], [8.501, 5.274, 7.835], [4.721, 0.84, 11.798], [6.557, 0.323, 5.261], [7.849, 10.387, 6.191], [6.625, 8.957, 11.884], [9.209, 0.302, 16.065], [1.267, 0.123, 5.066], [0.813, 2.621, 9.225], [5.297, 0.058, 7.549], [2.272, 2.344, 8.409], [1.971, 1.234, 7.279], [5.749, 4.013, 6.775], [7.004, 6.656, 5.98], [7.796, 10.139, 16.454], [9.987, 2.179, 23.499], [9.505, 1.932, 18.198], [7.437, 5.516, 18.108], [0.38, 1.953, 19.788], [9.788, 7.34, 19.632], [3.589, 3.928, 23.925], [2.146, 7.426, 22.404], [4.737, 5.676, 23.491], [2.817, 3.942, 18.403], [7.143, 7.42, 20.385], [3.086, 10.238, 13.649], [9.985, 5.678, 23.507], [5.987, 5.677, 21.907], [6.029, 0.426, 23.873], [10.45, 1.887, 16.37], [1.904, 3.821, 20.252], [8.837, 7.429, 23.934], [4.033, 1.025, 15.742], [8.84, 0.435, 23.933], [1.944, 0.537, 20.208], [8.838, 3.927, 23.929], [4.735, 9.174, 23.497], [0.352, 9.011, 19.827], [0.736, 9.171, 21.922], [7.287, 0.55, 20.294], [8.485, 3.68, 18.181], [9.22, 7.402, 16.308], [0.78, 3.93, 23.872], [4.334, 2.46, 18.421], [1.56, 5.569, 18.26], [6.526, 0.607, 16.327], [3.264, 9.175, 22.11], [6.916, 3.892, 20.21], [5.864, 6.788, 15.754], [0.439, 5.761, 19.882], [8.516, 2.179, 22.11], [0.78, 0.428, 23.872], [7.402, 7.428, 22.4], [7.328, 8.916, 15.426], [3.588, 7.426, 23.924], [9.987, 9.178, 23.509], [6.125, 5.758, 19.711], [8.515, 9.18, 22.123], [3.261, 5.677, 22.108], [7.365, 7.248, 17.05], [0.743, 2.177, 21.916], [4.321, 5.237, 19.085], [5.035, 0.056, 19.396], [0.735, 5.681, 21.92], [3.267, 2.175, 22.115], [6.029, 3.933, 23.872], [5.922, 1.944, 19.804], [3.589, 0.424, 23.928], [6.522, 9.235, 19.641], [2.332, 6.771, 15.839], [1.463, 2.297, 17.955], [9.932, 0.228, 20.032], [7.403, 0.429, 22.405], [9.796, 4.054, 19.656], [8.514, 5.679, 22.119], [6.028, 7.423, 23.868], [5.928, 5.194, 14.378], [7.4, 3.93, 22.4], [5.412, 2.208, 16.59], [4.735, 2.176, 23.504], [1.847, 7.428, 20.298], [5.989, 2.183, 21.921], [3.992, 5.531, 14.186], [0.779, 7.429, 23.882], [5.99, 9.172, 21.915], [2.151, 3.926, 22.399], [2.152, 0.425, 22.401], [6.842, 2.499, 18.075], [1.167, 9.001, 17.999], [1.466, 0.667, 15.609], [5.781, 7.678, 18.407], [7.901, 5.652, 14.804], [8.543, 7.444, 14.262], [9.47, 0.2, 9.974], [9.419, 3.732, 16.374], [0.687, 8.462, 15.834], [4.928, 8.772, 15.308], [10.175, 6.37, 11.283], [3.132, 4.259, 16.383], [6.006, 3.504, 15.322], [3.082, 7.272, 18.213], [7.734, 9.306, 17.903], [2.978, 0.251, 18.246], [9.608, 4.652, 14.378]]}, "structure_after_r2SCAN": {"cell_angstrom": [10.5, 10.5, 29.0], "elements": "Si O O O O O O Si O Si O O Si O Si Si O O O O O O O Si O Si Si Si O Si O O Si O Si O O O Si Si O O O O O O Si Si O O O O O O Si Si O O O O O Si Si O O O O Si O Si O Si Hf O O Hf O O Hf Hf Hf O O Hf O O Hf O O O O O O Hf Hf O O Hf O O O O O O O O Hf O O Hf O O Hf Hf O O Hf O O O O O O Hf O Hf O O O Hf O O O Hf Hf Hf Hf O O O O O Hf Hf O O O O O Sc Pb O Pb Pb Pb O O Pb O Pb Sc", "tags": "11101010101011101001100101010110001111101001011000011100110100110100000121111222111222112121221211121112111222122122121122212111121221212121222211111111111111111", "positions_angstrom": [[7.582, 4.016, 11.764], [3.27, 9.372, 10.966], [2.738, 2.197, 13.545], [4.388, 4.452, 5.951], [1.804, 7.171, 11.359], [7.135, 4.186, 5.884], [0.797, 0.759, 11.142], [8.097, 5.47, 6.26], [6.864, 2.562, 11.968], [2.338, 1.19, 5.696], [6.386, 1.396, 9.67], [5.652, 2.505, 7.329], [5.571, 7.467, 9.515], [6.857, 6.501, 9.78], [2.872, 0.901, 14.494], [0.326, 8.301, 8.321], [7.892, 8.022, 12.269], [5.387, 7.601, 7.929], [7.51, 8.94, 6.862], [7.316, 10.524, 11.703], [1.6, 4.582, 14.122], [2.685, 3.723, 7.664], [7.8, 0.941, 7.453], [1.451, 2.113, 10.624], [9.202, 10.196, 5.307], [6.309, 1.255, 11.284], [0.176, 9.542, 5.638], [1.455, 3.138, 13.353], [9.549, 5.746, 5.559], [4.096, 9.965, 12.171], [10.239, 6.393, 13.376], [5.148, 8.707, 5.667], [6.307, 1.23, 8.1], [0.181, 9.492, 7.253], [2.692, 7.977, 10.324], [6.555, 5.112, 12.331], [9.748, 8.459, 9.485], [4.083, 7.126, 10.028], [7.332, 5.174, 9.001], [5.132, 10.328, 5.923], [8.966, 4.064, 12.558], [1.743, 5.409, 5.723], [5.978, 4.854, 8.165], [1.348, 3.32, 11.731], [0.517, 6.892, 7.53], [2.966, 1.982, 9.843], [2.905, 5.223, 14.964], [0.481, 6.482, 5.956], [0.49, 7.967, 5.171], [2.345, 2.781, 5.238], [3.814, 0.568, 5.378], [6.134, 8.811, 10.25], [1.844, 8.43, 9.001], [0.155, 2.602, 14.147], [2.765, 4.144, 6.093], [6.256, 7.944, 6.598], [7.821, 4.141, 10.132], [5.364, 8.985, 12.688], [8.501, 5.274, 7.835], [4.829, 0.856, 11.778], [6.557, 0.323, 5.261], [7.849, 10.387, 6.191], [6.758, 8.973, 11.744], [9.287, 0.223, 15.752], [1.267, 0.123, 5.066], [0.789, 2.579, 9.17], [5.297, 0.058, 7.549], [2.272, 2.344, 8.409], [1.971, 1.234, 7.279], [5.749, 4.013, 6.775], [7.004, 6.656, 5.98], [7.906, 10.002, 16.136], [10.234, 1.973, 23.183], [9.666, 1.758, 17.971], [7.655, 5.336, 17.783], [0.602, 1.763, 19.504], [10.032, 7.16, 19.312], [3.836, 3.722, 23.609], [2.393, 7.221, 22.088], [4.984, 5.47, 23.176], [3.028, 3.764, 18.126], [7.402, 7.224, 20.078], [3.189, 10.128, 13.5], [10.232, 5.472, 23.191], [6.234, 5.471, 21.591], [6.276, 0.22, 23.557], [10.546, 1.78, 16.147], [2.153, 3.626, 19.958], [9.084, 7.224, 23.618], [4.148, 1.115, 15.424], [9.087, 0.229, 23.618], [2.189, 0.345, 19.884], [9.085, 3.721, 23.613], [4.982, 8.968, 23.181], [0.61, 8.815, 19.517], [0.983, 8.966, 21.606], [7.505, 0.335, 19.976], [8.624, 3.494, 18.063], [9.456, 7.408, 16.034], [1.027, 3.724, 23.556], [4.544, 2.29, 18.142], [1.765, 5.374, 17.954], [6.589, 0.423, 15.96], [3.511, 8.969, 21.794], [7.188, 3.7, 19.859], [5.816, 6.722, 15.565], [0.666, 5.582, 19.581], [8.763, 1.974, 21.794], [1.027, 0.223, 23.556], [7.649, 7.223, 22.084], [7.452, 8.77, 15.102], [3.835, 7.221, 23.608], [10.234, 8.972, 23.193], [6.351, 5.597, 19.389], [8.762, 8.975, 21.807], [3.508, 5.471, 21.792], [7.557, 7.032, 16.674], [0.99, 1.972, 21.6], [4.544, 5.051, 18.805], [5.236, -0.163, 19.088], [0.982, 5.476, 21.604], [3.514, 1.97, 21.799], [6.276, 3.728, 23.556], [6.114, 1.698, 19.503], [3.836, 0.219, 23.612], [6.737, 9.023, 19.336], [2.523, 6.666, 15.584], [1.636, 2.158, 17.666], [10.178, 0.022, 19.724], [7.65, 0.224, 22.09], [10.034, 3.862, 19.44], [8.761, 5.474, 21.803], [6.275, 7.217, 23.552], [6.002, 5.18, 14.232], [7.647, 3.724, 22.084], [5.613, 2.124, 16.31], [4.982, 1.971, 23.188], [2.088, 7.229, 19.984], [6.236, 1.977, 21.606], [4.074, 5.332, 13.869], [1.026, 7.223, 23.566], [6.236, 8.967, 21.599], [2.398, 3.72, 22.083], [2.399, 0.22, 22.085], [7.05, 2.224, 17.786], [1.424, 8.837, 17.684], [1.577, 0.602, 15.38], [6.02, 7.439, 18.128], [7.978, 5.798, 14.772], [8.774, 7.48, 13.993], [9.499, 0.191, 9.968], [9.551, 3.65, 16.232], [0.925, 8.384, 15.527], [5.067, 8.795, 15.174], [10.416, 6.178, 11.159], [3.368, 4.144, 16.118], [6.276, 3.486, 15.14], [3.328, 7.071, 17.893], [7.851, 9.16, 17.557], [3.182, 0.097, 17.904], [9.678, 4.622, 14.345]]}, "run_times": ["melt and quench of 2 cells with the learned potential PET-MAD, 64 runs (161 atoms): 2,574 to 8,389 s each on 4 vCPUs (AMD EPYC, Intel Xeon).", "r²SCAN relaxation, 128 runs (161 atoms): 114 to 1,259 s each on 16 vCPUs (AMD EPYC, Intel Xeon).", "HSE06 single point, 4 runs (161 atoms): 429 to 962 s each on 16 vCPUs (AMD EPYC, Intel Xeon)."]}